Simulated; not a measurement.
{"formula": "Sr2GdNbO6", "space_group": "P2_1/c", "property": "orbital make-up of the electronic states", "method": {"name": "r²SCAN, with Löwdin's projections of the states", "program": "our DFT code", "known_error": "In our tests on 61 crystals, our DFT code and VASP agreed within 0.05 eV on a centre and 1 point on a share nine times in ten, but another choice of orbitals often changes a share by 10 to 60% of itself, and typically moves a centre by 0.1 eV, or by 0.3 for an early metal's d and 0.7 for a metal's p."}, "notes": ["Our DFT code projects the states on free atoms' orbitals, made orthogonal by Löwdin's method, and our own script averages over energy, so counts and shares are approximate.", "A shell's centre is the mean energy of the middle 80% of its filled states, over all its element's atoms, and its marks are the means around their 10% and 90% points. Its count includes its share of the bonds, so a formally empty shell has one too.", "What a shell has below the lowest energy that is counted, as in the 2s bands of N, O and F, is left out, so its count can be short.", "r²SCAN puts Gd's filled 4f states about 3 eV too high, and its empty ones too low.", "Energies are from the valence-band top, and states are counted down to −12 eV. A shell may have gaps between its marks, so its centre is a mean and needn't be a level. Weight in a distant band can pull a mark far out, and the centre too.", "The shares of the highest filled and the lowest empty state are means over any states that are degenerate with them. Those within 0.3 eV can differ, since a flatter band nearby can outweigh that state.", "The rest of the states lies in shells that aren't named, such as most elements' outer s, or in no orbital, as between the atoms. Most metals' empty p shells aren't projected on, so their neighbours' counts and shares take in part of that weight.", "The empty d shell of Sr is projected on for the shares, and not for the counts.", "The d shells of Sr and Gd are wide enough to take in part of the neighbours' states, so their weight in the filled states can be too high.", "These states are calculated without spin–orbit coupling, which would split Gd 4f.", "The remaining notes are on the crystal's structure and ground state.", "In a wide-gap oxide of Ti, V, Nb, Ta, Mo or W, the gap in r²SCAN is typically 0 to 15% below the measured edge of absorption, by our tests.", "r²SCAN can choose the wrong magnetic order, or give one to a crystal that really has none."], "caution": "The crystal's structure or ground state is in some doubt; see the notes after the results.", "values": {"filled_shells": {"Gd 5d": {"electrons_per_atom": 1.3, "centre_eV": -2.3, "lower_mark_eV": -3.7, "upper_mark_eV": -0.9}, "Gd 4f": {"electrons_per_atom": 7.1, "centre_eV": -1.76, "lower_mark_eV": -2.2, "upper_mark_eV": -0.9}, "Nb 4d": {"electrons_per_atom": 2.5, "centre_eV": -3.28, "lower_mark_eV": -3.8, "upper_mark_eV": -2.4}, "O 2p": {"electrons_per_atom": 5.0, "centre_eV": -1.68, "lower_mark_eV": -3.4, "upper_mark_eV": -0.4}}, "shares_within_0.3_eV_of_the_valence_band_top_percent": {"O 2p": 86, "Gd 4f": 9, "Sr 4d": 1, "Gd 5d": 1, "the rest": 2}, "shares_within_0.3_eV_of_the_conduction_band_bottom_percent": {"Nb 4d": 63, "Gd 5d": 20, "O 2p": 9, "Sr 4d": 5, "the rest": 3}, "shares_of_the_highest_filled_state_percent": {"O 2p": 81, "Gd 4f": 15, "Sr 4d": 1, "the rest": 2}, "shares_of_the_lowest_empty_state_percent": {"Nb 4d": 61, "Gd 5d": 25, "O 2p": 7, "Sr 4d": 5, "the rest": 2}, "other_spins_edge_below_the_valence_band_top_eV": 0.22, "other_spins_edge_above_the_conduction_band_bottom_eV": 0.15, "top_and_bottom_have_opposite_spins": false}, "structure": {"cell": {"a": 5.83, "b": 5.935, "c": 10.116, "beta": 124.95}, "sites": [["Sr", "4e", 0.2592, 0.0407, 0.7494], ["Gd", "2a", 0, 0, 0], ["Nb", "2d", 0.5, 0, 0.5], ["O", "4e", 0.1809, 0.0283, 0.2678], ["O", "4e", 0.2696, 0.6927, 0.0438], ["O", "4e", 0.3593, 0.2255, 0.0488]], "relaxed_in": "r²SCAN", "starting_structure": "a calculated one from the Open Quantum Materials Database"}, "ground_state": {"method": "r²SCAN", "program": "our DFT code", "energy_above_hull_meV_per_atom": 0, "magnetic_order": "ferromagnetic", "kind_of_order_is_decided_in_this_method": false}, "notes_on_the_results": {"notes": ["The remaining notes are on the crystal's structure and ground state.", "Learned potentials relaxed some other structures of this formula and put them higher, and DFT didn't calculate them, so one may still be lower.", "The magnetic order is undecided, since the lowest states are too close to rank with confidence.", "The gap depends on the order: in r²SCAN and on the same k-points, another state, with opposed spins and no net moment, has a gap that is 0.17 eV wider."]}, "run_times": {"this_property": ["Our DFT code, r²SCAN single point with density of states, 2 runs (20 atoms, 75 k-points, 700-point k-mesh for the density of states, spin-polarised): 96 s to 1.7 min each on 16 vCPUs (AMD EPYC).", "Of these, the runs added for the analysis of the shells (methods run: r²SCAN) used 26 vCPU-minutes.", "Of these, the runs added for the analysis of the band edges (methods run: r²SCAN) used 27 vCPU-minutes.", "A calculation may also rest on runs that weren't added for it."]}}